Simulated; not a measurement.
{"formula": "Hf3TiC4", "space_group": "Cmmm", "property": "plasma frequency and Fermi velocity", "method": {"name": "r²SCAN", "program": "The DFT code and BoltzTraP2 26.3.1", "known_error": "In our tests on 28 metals, its plasma frequencies missed the measured ones by 13% in the median and were mostly too high, most of all in the magnets Fe and FeSn, at 1.7 and 2.6 times the measured."}, "notes": ["BoltzTraP2 interpolated the bands from 848 irreducible k-points. The sums over the Fermi surface are at 300 K, without spin–orbit coupling. The plasma frequency is Drude's, unscreened. All electrons are taken to have one mean free path λ, which isn't calculated. Correlations that make electrons heavier are left out."], "values": {"plasma_frequency_eV": 3.46, "rms_fermi_velocity_1e5_m_per_s": 6.85, "resistivity_times_mean_free_path_1e-16_ohm_m2": 29.2, "lowest_plasma_frequency_eV": 3.33, "highest_plasma_frequency_eV": 3.65, "resistivity_times_mean_free_path_along_best_axis_1e-16_ohm_m2": 25.2, "resistivity_times_mean_free_path_along_worst_axis_1e-16_ohm_m2": 32.1}, "structure": {"cell": {"a": 6.461, "b": 9.138, "c": 3.235}, "sites": [["Hf", "2a", 0, 0, 0], ["Hf", "4f", 0.25, 0.25, 0.5], ["Ti", "2b", 0.5, 0, 0], ["C", "4h", 0.2571, 0, 0.5], ["C", "4i", 0, 0.2535, 0]], "relaxed_in": "r²SCAN", "starting_structure": "a calculated one from the Alexandria database"}, "ground_state": {"method": "r²SCAN", "program": "dft", "energy_above_hull_meV_per_atom": 39, "magnetic_order": "none"}, "notes_on_the_results": {"notes": ["The plasma frequency is 3.65 eV along b, 3.39 along a and 3.33 along c, with a root mean square of 3.46.", "The resistivity times λ is 25.2 × 10⁻¹⁶ Ω m² along b, 31.2 along a and 32.1 along c, with a harmonic mean of 29.2."]}, "run_times": {"this_property": ["r²SCAN single point with band energies (8 atoms, 432 k-points, bands at 128 k-points): 14 s on 4 vCPUs (AMD EPYC).", "r²SCAN single point with band energies, 4 runs (8 atoms, 432 k-points): from 8 s (bands at 320 k-points) to 12 s (bands at 848 k-points) on 16 vCPUs (AMD EPYC), summing to 39 s.", "BoltzTraP2, band interpolation and Boltzmann transport, 3 runs (8 atoms, 6 bands): from 7 s (128 irreducible k-points) to 9 s (848 irreducible k-points) on 4 vCPUs, summing to 24 s.", "Together these used 13 vCPU-minutes."]}}